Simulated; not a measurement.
{"formula": "Ba2CoRhGa6", "space_group": "R-3m", "property": "magnetic moments under pressure", "method": {"name": "r²SCAN, from cells of slightly less and more volume with the shape and atoms relaxed, at 0 K", "program": "dft", "known_error": "In our tests of r²SCAN on three strongly magnetic metals, the net moment's fall with pressure was within 12% of the measured one in two of them, but three times too small in YFe₂, and in 29 crystals whose d ln m/d ln V was 1 or more, another meta-GGA found no magnetic order in half, and typically differed by a factor of two in the rest."}, "notes": ["The remaining notes are on the crystal's structure and ground state.", "r²SCAN puts the magnetic metals Cr, Fe and Co too low in energy beside many of their compounds, so one that has been made can seem unstable, most of all where that element is among its competing phases.", "r²SCAN can give a metal moments that are too large, or that the real one lacks, and can choose the wrong order."], "structure": {"cell": {"a": 6.459, "c": 17.547}, "sites": [["Ba", "6c", 0, 0, 0.2108], ["Co", "3a", 0, 0, 0], ["Rh", "3b", 0, 0, 0.5], ["Ga", "18h", 0.1429, 0.8571, 0.6107]], "relaxed_in": "r²SCAN", "starting_structure": "a calculated one from the Alexandria database"}, "values": {"log_moment_slope_with_log_volume": 4.91, "hydrostatic_bulk_modulus_GPa": 73.6}, "ground_state": {"method": "r²SCAN", "program": "dft", "energy_above_hull_meV_per_atom": 33, "magnetic_order": "antiferromagnetic"}, "notes_on_the_results": {"notes": ["With 2% less and more volume (steps of 0.02 in ln V), and the shape and atoms relaxed, in the same magnetic order, the pressure changes by +1.54 and −1.40 GPa, which is a bulk modulus of 73.6 GPa. Each 1% of volume changes a by 0.34% and c by 0.32%.", "The integral of the spin density's size, which is 0.14 μB per atom, changes by −10.52% when squeezed and by +9.11% when stretched, so d ln m/d ln V is 4.91."]}, "run_times": {"this_property": ["r²SCAN relaxation in a fixed cell, 9 runs (20 atoms, 210 k-points, spin-polarised): from 64 s (2 steps) to 1.8 min (4 steps) on 16 vCPUs (AMD EPYC), summing to 14 min."]}}